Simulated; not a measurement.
{"film": "Ir", "face": "Ir(111)", "precursor": "Ir(C2H4)2Cp", "co_reactants": ["CH3CH2OH"], "abbreviations": {"CpH": "cyclopentadiene, C5H6", "Cp": "cyclopentadienyl, C5H5"}, "about": "A calculated cycle of thermal atomic layer deposition (ALD), in growth on one face of the film itself, so it says nothing of nucleation on another material. Its values are calculated, and use a measurement only where they say so. The precursor and the process may never have been tried, and volatility wasn't calculated. * marks an adsorbed species, (g) a gas and (s) a solid. Formulas show which atoms are joined, and no multiple bonds.", "caveat": "In rev-vdW-DF2's tests of this slab with Cl, CO and an adatom, a finer k-mesh than the energies' moved an energy of adsorption by up to 0.02 eV (1.0%), a wider cell (where the site was the same) by 0.05 eV (2.3%), and more held layers by 0.06 eV (2.9%), where the percentages are of those energies' mean size.", "series": ["Thermal ALD on Ir(111) with CH3CH2OH, in which the metal's precursor changes", "Thermal ALD on Ir(111) from Ir(C2H4)2Cp, in which the co-reactant changes", "Thermal ALD from Ir(C2H4)2Cp and CH3CH2OH, in which the film or its face changes"], "conditions": "Ir(C2H4)2Cp at 10 Pa for 2 s, then CH3CH2OH at 100 Pa for 10 s, each followed by 5 s in vacuum.", "method": {"slab": "The slab was cut from the crystal at rev-vdW-DF2's lattice (a = 3.859 Å), and is 11.1 Å thick, with its lowest 67% of atoms held.", "dft": "Plane-wave PAW DFT in our DFT code. Each adsorbed fragment and each step was calculated alone on a slab about 11 to 14 Å wide. Learned potentials proposed poses and paths, and rev-vdW-DF2 gave the structures and the adsorbates' harmonic vibrations. r²SCAN+rVV10, optB88-vdW and RPBE are single points on those. optB88-vdW is close kin to rev-vdW-DF2, so their agreement shows little. RPBE has no dispersion, and can leave a molecule unbound on those structures, which acts as a false barrier to its landing, so its kinetics means little for bulky precursors.", "network": "The steps were listed by rule: the loss of each ligand, the scissions of small fragments, chosen transfers of H and of ligands, and the ways to volatile products. A step outside that list may be faster. A metal complex or silane that any of our cycles doses is taken only in the pose in which it lands, even where a step makes it on the face. Some have a form that is lower by 0.2 to about 2 eV, so such a step can be far too slow. A larger ligand breaks down only by the one or two routes that a rough search with the learned potential PET-MAD found easiest, and takes H in one order. That choice matters: for one Ru precursor, adding other cycles' carbon fragments cut the growth 7 to 600 times, and the precursor's own deposition thousands of times.", "rates": "Harmonic transition-state theory, on the adsorbates' own modes less a saddle's lowest, with those under 50 cm⁻¹ raised to that, and ideal gases with their full entropy. There's no tunnelling, and equivalent paths count once. Diffusion and a molecule's landing in its adsorbed state are assumed to have no barrier. An atom joins or leaves a solid, with no barrier, as a bare adatom. On a flat face a lone one usually lies well above the solid, so the last ligand may leave more easily at a real step or island. A metal atom can also do so with one of the face's O, as at a kink, and in a further run with one halogen. Either can give etching, which may or may not be real. Where DFT's layers of a compound film's own elements, or of Al or Zn, gather into islands, atoms also pass straight between those and the solids, which can speed etching as well as growth, though a step's values are a lone adatom's. Other atoms first have to leave theirs.", "simulation": "Our own mean-field rate equations, with 15 sites a nm² and nothing fitted to measurements, ran from the clean face for up to 100 cycles. Residues can go on building up for thousands, so even a growth that isn't marked as still changing may later fall, or stop. By-products never return, one with a metal, Si or B but no C or H leaves no faster than its vapour pressure in that functional allows (where it isn't also a reactant, and the calculated solids and 100 Pa of O2 can make it up; RPBE's is often many powers of ten above the others', and can give false etching), and the face keeps its structure. In a cycle, residues stay on top and block the face, and a solid that their chemical potentials favour is only noted. The precursor was also run by itself, on the steps that all its cycles on this face share, and once more with its metal's carbides, nitrides, oxides and phosphides free to grow and one atomic layer of the film within reach. Any carbon of its own can also become graphite, with no barrier, in a third such run, and in no other. In those three its own O, and its N except on a nitride, are crowded as its other fragments are. No other solid has a surface of its own, so the model can miss the growth of an oxide that ends a real window. The cycles ended sooner only where they repeated exactly, or were very slow to integrate. Any others are marked as still changing if their deposit varied by over 5% plus 0.005 atoms a nm² in the last 30, unless they swing. A swing's mean can depend on the time steps. Bare foreign adatoms that are under 1e-20 a site name no solid, unless the face also holds islands of them, or bare carbon chains.", "crowding": "A fragment's binding weakens as in DFT's layers of it, or of one with the same two or more atoms other than H, and steeply beyond the densest, which a small cell can make too sharp for a large ligand. Any other, and NH3, is raised by the layer's spreading pressure times its van der Waals footprint, and if it's volatile by at most its binding. Any attraction in DFT's layers is left out, unless single atoms gather into islands. A gas with a calculated vapour pressure counts as volatile above 1e-4 Pa, a sharp switch that can itself start or stop the growth. Only this cycle's own layers lend their curves, so another cycle on this face may crowd the same fragment differently. A molecule that may lie on top of the layer takes almost no room, so one that evaporates slowly can pile up past a layer. A metal complex's saddle is raised as its reactants are, and any other by the mean of its two sides. There are no hydrogen bonds between unlike species, so NH3 and H2O are hindered too much. In 5678 of our rev-vdW-DF2 calculations of a fragment or a saddle in a layer of another, made after this rule was chosen, the mean rise was 0.52 eV, and 0.80 eV by this rule, whose mean error was 0.50 eV (77% of the rises' mean size). 40% of those layers were of O, CO, Cl or F, and 75% on pure metals. A full layer can jam, since a step's products need their whole size in it, which can give a false lack of growth. Growth can be very sensitive to those sizes: making one residue 7% smaller cut one cycle's a hundredfold, and giving fragments that differ only in H their own sizes, in place of one, moved some onsets by over 200 K, in several functionals alike. The model also assumes that H crowds only H, that bare metal atoms crowd only each other, that a co-reactant's own O, N, halogen, Si, B, Al or Zn species crowd only each other (but for O beside a halide or oxide precursor), and that all the rest crowd each other. In DFT's layers those groups do crowd each other. The assumption stands in for a real layer's defects and for reactions on top of it, so the groups' amounts can add up to more than a real face holds. One further run has a single group. Where a layer was calculated in two cells, and its lone fragment binds more strongly in the wider one than in the narrower, that gain is left out, as is any smaller repulsion."}, "checks_against_measurements": ["This model missed our pass mark against published processes (70% of each outcome right, and temperatures within 50 K, better than guessing their median and 75% in order). So did an earlier version, whose cases guided its changes. It ran at its own doses, on flat faces, and is fitted to no case, but wasn't built blind to any. Growth counted, self-limited or not, at any temperature that the paper tried, unless one foreign solid stayed favoured. The figures are rev-vdW-DF2's. Its new cases are too few for a pass. Of 6 processes that grew the metal, it grew it in 3, but all of those are just old cases with one more dose. In 6 that grew an oxide or a nitride, it grew no metal, but nothing else either. For 7 precursors, its temperatures of decomposition were a mean 219 K from the published ones (42% of the absolute temperature; +162 K with its sign), or 120 K (23%; +40 K) if their carbon can become graphite, against 85 K for guessing their median. Many of the published ones are only upper bounds, and one is disputed. On the old cases, which are no test of the changes, it grew the metal in 19 of the 24 that did (RPBE in 4, and rev-vdW-DF2 in 2 if every adsorbate crowds every other), and wrongly in 3 of the 11 that didn't. It was off by 78 K (16%; +58 K) in 18 lowest reported temperatures of growth, against 47 K for guessing, and by 267 K (50%; +255 K) in 8 of decomposition, or 126 K (24%; +37 K) with graphite, against 86 K. Temperatures outside 50 to 650 °C count as those ends, and without graphite 9 of the 15 precursors didn't decompose below 650 °C. Most of the processes that grew the metal burn the ligands of Ru, Rh or Ir, and none confirms the model's growth from a chloride, or of a silicide or an aluminide.", "Against the tabulated enthalpies of 26 whole reactions of 12 precursors (halides, carbonyls and RuO₄), for each molecule of precursor, the mean absolute error was 1.57 eV (47% of the mean size) in rev-vdW-DF2, 1.59 (47%) in r²SCAN+rVV10, 1.94 (57%) in optB88-vdW and 1.76 (52%) in RPBE. Every one was too far uphill in every method, so the methods' spread doesn't show this error. VASP repeated three of them in all but RPBE, and was a further 0.05 to 0.36 eV uphill (2% to 13% of the error). In rev-vdW-DF2, 93 differences between them of over 0.3 eV (5.1 on average) were 15% off, and 95% had the right sign. So rev-vdW-DF2 missed our pass mark (0.5 eV and 15%). For 3 that burn two precursors' ligands, the mean absolute error was 5.53 eV (8.9% of the mean size) in rev-vdW-DF2, 4.46 (7.1%) in r²SCAN+rVV10, 5.67 (9.1%) in optB88-vdW and 4.88 (7.8%) in RPBE. So rev-vdW-DF2 missed our pass mark (the same).", "Against 15 barriers of small molecules on Ru, Rh, Ir and NiAl, derived from measurements (three are those of functionals that match molecular beams, one of them RPBE), the mean absolute error was 0.41 eV (46% of the mean size) in rev-vdW-DF2, 0.50 (55%) in r²SCAN+rVV10, 0.35 (39%) in optB88-vdW and 0.16 (18%) in RPBE. On average rev-vdW-DF2 put the 7 from the gas 0.56 eV (77%) too low, the 5 splittings on the surface 0.29 eV (31%) too low and the 3 recombinations 0.28 eV (22%) too high. In rev-vdW-DF2, 29 differences between them of over 0.2 eV (0.87 on average) were 58% off, and 86% had the right sign. So rev-vdW-DF2 missed our pass mark (0.2 eV and 25%, with differences under 50% off and 85% right in sign). RPBE met it. Trends between faces are barely tested. No measured case had a halogen, a precursor or a large ligand, or was on Mo or a silicide.", "Against 9 binding energies of H, O and small molecules on Ru, Rh and Ir, derived from measurements, the mean absolute error was 0.33 eV (29% of the mean size) in rev-vdW-DF2, 0.49 (43%) in r²SCAN+rVV10, 0.33 (29%) in optB88-vdW and 0.29 (25%) in RPBE. In rev-vdW-DF2, all of them were too strong. RPBE's error is mostly that of NH₃ and two alkanes, which it binds too weakly or not at all. In rev-vdW-DF2, 7 differences between them of over 0.2 eV (0.61 on average) were 25% off, and 100% had the right sign. So rev-vdW-DF2 missed our pass mark (0.2 eV and 25%, with differences under 50% off and 85% right in sign). Trends between faces are barely tested. No measured case had a halogen, a precursor or a large ligand, or was on Mo or a compound."], "this_network": {"fragments": 79, "steps": {"with a saddle": 107, "with no saddle on their lowest proposed path": 1, "with an estimated top": 4}, "layers": 13}, "how_steps_are_given": "Each functional's list is the reaction energy and the barrier (electronic, in eV), and log10 of the rate constant per second at 200, 300 and 400 °C. All are for the bare face, and count from reactants that lie apart, so crowding changes them. A rate is the constant times each reactant's coverage, and a landing's is for one site at its dose's pressure. The bonds and the prefactor are rev-vdW-DF2's, and the prefactor goes with the electronic barrier at 300 °C. The lists of fastest steps rank only scissions, chosen transfers and desorption, and not additions or most other reverse steps, which may be faster.", "cycle": {"simulation": "rev-vdW-DF2's at 400 °C", "outcome": "no growth of Ir, with solid C favoured", "route": "A closed route for one unit of film, which doesn't run at any useful rate. It's pieced together from the commonest steps in any of that simulation's cycles, with a preference for taking up a co-reactant and for ordinary by-products.", "net": {"reaction": "Ir(C2H4)2Cp(g) + 5/2 CH3CH2OH(g) → Ir(s) + 5/2 CH3CHO(g) + 9/2 C2H4(g)", "electronic energy, and free energy at 200, 300 and 400 °C with each gas at 1 bar, in eV": {"rev-vdW-DF2": [2.01, -1.23, -1.82, -2.4], "r²SCAN+rVV10": [2.41, -0.83, -1.42, -2.0], "optB88-vdW": [1.77, -1.47, -2.06, -2.64], "RPBE": [1.16, -2.08, -2.66, -3.24]}, "agreement": "The functionals agree on the sign at 300 °C, where they differ by up to 1.24 eV, or 62% of its mean size.", "by_other_methods": {"about": "Enthalpy at 298 K, partly from measurement. The gases and the solid's free atoms are in each method, in Gaussians, with rev-vdW-DF2's vibrations. The atoms condense by their elements' measured enthalpies of sublimation (CRC Handbook, 2000), and a compound forms from its elements in rev-vdW-DF2. It has no spin–orbit coupling, whose lowering of a heavy atom would put deposition further downhill. No rate or simulation uses it. Against the tabulated enthalpies of 12 reductions of gaseous halides and oxides by H₂, the mean absolute error was 0.46 eV (20% of the mean size) in ωB97M-V, 0.55 (23%) in ωB97M(2) and 0.35 (15%) in CCSD(T). So ωB97M-V missed our pass mark (0.5 eV and 15%). On the 26 reactions by which the slabs' methods were checked, the mean absolute error was 0.72 eV (21% of the mean size) in ωB97M-V, 0.85 (25%) in ωB97M(2) and 0.32 (9.4%) in CCSD(T). On the 3 that burn ligands, the mean absolute error was 1.68 eV (2.7% of the mean size) in ωB97M-V, 1.68 (2.7%) in ωB97M(2) and 0.32 (2.1%) in CCSD(T) (on the 1 that gave a value). No scored case had Rh or Ir.", "enthalpy_at_25_°C_eV": {"CCSD(T)": 2.05, "ωB97M-V": 1.89, "ωB97M(2)": 2.72}}}, "doses": [{"dose": "Ir(C2H4)2Cp", "sum": "Ir(C2H4)2Cp(g) + 5 H* → Ir(s) + 9/2 C2H4(g)", "steps": [{"step": "Ir(C2H4)2Cp(g) → Ir(C2H4)2(Cp)*", "rev-vdW-DF2": [-1.07, 0.0, 3.7, 3.6, 3.6], "r²SCAN+rVV10": [-1.4, 0.0, 3.7, 3.6, 3.6], "optB88-vdW": [-1.12, 0.0, 3.7, 3.6, 3.6], "RPBE": [0.33, 0.33, -5.7, -5.0, -4.4]}, {"step": "Ir(C2H4)2(Cp)* → Ir(cyclo[CCHCHCHCH])(C2H4)2* + H*", "note": "Its lowest proposed path had no saddle. Any further barrier is the height of a pose on that path over the lowest one.", "rev-vdW-DF2": [-2.71, 0.16, 11.9, 12.1, 12.3], "r²SCAN+rVV10": [-3.01, 0.17, 11.8, 12.1, 12.2], "optB88-vdW": [-2.52, 0.18, 11.7, 12.0, 12.1], "RPBE": [-1.62, 0.3, 10.5, 11.0, 11.3], "log10_prefactor": 13.6}, {"step": "Ir(cyclo[CCHCHCHCH])(C2H4)2* → Ir(C2H4)2* + cyclo[CCHCHCHCH]*", "rev-vdW-DF2": [0.58, 0.83, 5.3, 6.8, 7.8], "r²SCAN+rVV10": [0.5, 0.88, 4.7, 6.3, 7.4], "optB88-vdW": [0.6, 0.73, 6.3, 7.6, 8.5], "RPBE": [0.51, 0.69, 6.7, 8.0, 8.9], "bonds_at_the_saddle": "Ir–C 3.17 Å", "log10_prefactor": 14.0}, {"step": "Ir(C2H4)2* → Ir(C2H4)* + C2H4*", "rev-vdW-DF2": [-0.24, 0.26, 10.0, 10.4, 10.7], "r²SCAN+rVV10": [-0.21, 0.28, 9.7, 10.2, 10.5], "optB88-vdW": [-0.24, 0.27, 9.8, 10.3, 10.6], "RPBE": [-0.31, 0.32, 9.4, 9.9, 10.2], "bonds_at_the_saddle": "Ir–C 2.86 Å", "log10_prefactor": 12.7}, {"step": "cyclo[CCHCHCHCH]* → CHCHCHCHC*", "rev-vdW-DF2": [-0.77, 0.88, 4.1, 5.6, 6.8], "r²SCAN+rVV10": [-0.87, 0.86, 4.3, 5.9, 7.0], "optB88-vdW": [-0.73, 0.92, 3.6, 5.3, 6.5], "RPBE": [-0.75, 0.9, 3.9, 5.5, 6.7], "bonds_at_the_saddle": "C–C 2.00 Å", "log10_prefactor": 13.4}, {"step": "CHCHCHCHC* → CCHCHCHC* + H*", "rev-vdW-DF2": [-0.17, 0.52, 9.1, 9.9, 10.5], "r²SCAN+rVV10": [-0.21, 0.49, 9.4, 10.2, 10.7], "optB88-vdW": [-0.2, 0.55, 8.8, 9.7, 10.3], "RPBE": [-0.25, 0.49, 9.4, 10.1, 10.7], "bonds_at_the_saddle": "C–H 1.32 Å", "log10_prefactor": 14.4}, {"step": "CCHCHCHC* → CHCHCHC* + C*", "rev-vdW-DF2": [0.59, 1.66, -4.9, -1.9, 0.2], "r²SCAN+rVV10": [0.45, 1.64, -4.8, -1.8, 0.3], "optB88-vdW": [0.71, 1.67, -5.1, -2.1, 0.1], "RPBE": [0.73, 1.72, -5.6, -2.5, -0.3], "bonds_at_the_saddle": "C–C 2.58 Å", "log10_prefactor": 12.6}, {"step": "CHCHCHC* → CCHCHC* + H*", "rev-vdW-DF2": [-0.28, 0.32, 11.0, 11.4, 11.7], "r²SCAN+rVV10": [-0.36, 0.27, 11.6, 11.9, 12.1], "optB88-vdW": [-0.21, 0.43, 9.9, 10.5, 11.0], "RPBE": [-0.22, 0.39, 10.3, 10.8, 11.2], "bonds_at_the_saddle": "C–H 1.46 Å", "log10_prefactor": 14.3}, {"step": "CCHCHC* → CHCHC* + C*", "rev-vdW-DF2": [0.53, 1.65, -3.9, -0.9, 1.2], "r²SCAN+rVV10": [0.42, 1.69, -4.3, -1.3, 0.9], "optB88-vdW": [0.54, 1.65, -4.0, -0.9, 1.2], "RPBE": [0.57, 1.69, -4.3, -1.2, 0.9], "bonds_at_the_saddle": "C–C 2.13 Å", "log10_prefactor": 13.6}, {"step": "Ir(C2H4)* → Ir* + C2H4*", "rev-vdW-DF2": [0.68, 1.09, 0.6, 2.5, 3.9], "r²SCAN+rVV10": [0.74, 1.11, 0.4, 2.4, 3.8], "optB88-vdW": [0.67, 1.12, 0.3, 2.3, 3.7], "RPBE": [1.04, 1.48, -3.6, -0.9, 1.0], "bonds_at_the_saddle": "Ir–C 2.36 Å", "log10_prefactor": 12.1}, {"step": "CHCHC* → CHC* + CH*", "rev-vdW-DF2": [0.0, 1.27, 0.6, 2.9, 4.5], "r²SCAN+rVV10": [-0.08, 1.32, 0.2, 2.5, 4.1], "optB88-vdW": [0.05, 1.3, 0.4, 2.7, 4.3], "RPBE": [0.01, 1.29, 0.5, 2.8, 4.4], "bonds_at_the_saddle": "C–C 2.00 Å", "log10_prefactor": 14.1}, {"step": "CHC* → CH* + C*", "rev-vdW-DF2": [-0.72, 0.72, 5.1, 6.4, 7.3], "r²SCAN+rVV10": [-0.79, 0.73, 5.1, 6.4, 7.3], "optB88-vdW": [-0.68, 0.74, 5.0, 6.3, 7.2], "RPBE": [-0.65, 0.76, 4.8, 6.1, 7.1], "bonds_at_the_saddle": "C–C 2.29 Å", "log10_prefactor": 12.8}, {"step": "C* + H* → CH*", "times": "3", "rev-vdW-DF2": [-0.47, 0.63, 6.5, 7.6, 8.4], "r²SCAN+rVV10": [-0.37, 0.68, 6.0, 7.2, 8.1], "optB88-vdW": [-0.5, 0.66, 6.2, 7.3, 8.2], "RPBE": [-0.54, 0.62, 6.6, 7.7, 8.5], "bonds_at_the_saddle": "C–H 1.53 Å", "log10_prefactor": 13.2}, {"step": "2 CH* → C2H2*", "times": "5/2", "rev-vdW-DF2": [0.63, 1.26, -0.6, 1.8, 3.5], "r²SCAN+rVV10": [0.71, 1.31, -1.2, 1.3, 3.0], "optB88-vdW": [0.56, 1.23, -0.3, 2.0, 3.6], "RPBE": [0.58, 1.23, -0.3, 2.0, 3.6], "bonds_at_the_saddle": "C–C 2.33 Å", "log10_prefactor": 12.9}, {"step": "C2H2* + H* → CH2CH*", "times": "5/2", "rev-vdW-DF2": [0.35, 0.67, 5.7, 6.9, 7.8], "r²SCAN+rVV10": [0.48, 0.69, 5.4, 6.7, 7.6], "optB88-vdW": [0.29, 0.71, 5.3, 6.6, 7.5], "RPBE": [0.29, 0.67, 5.7, 6.9, 7.8], "bonds_at_the_saddle": "C–H 1.37 Å", "log10_prefactor": 12.8}, {"step": "CH2CH* + H* → C2H4*", "times": "5/2", "rev-vdW-DF2": [0.17, 0.45, 8.0, 8.8, 9.4], "r²SCAN+rVV10": [0.25, 0.45, 8.0, 8.8, 9.4], "optB88-vdW": [0.08, 0.48, 7.6, 8.5, 9.2], "RPBE": [0.06, 0.45, 8.0, 8.8, 9.4], "bonds_at_the_saddle": "C–H 1.48 Å", "log10_prefactor": 12.7}, {"step": "C2H4* → C2H4(g)", "times": "9/2", "rev-vdW-DF2": [1.39, 1.39, 2.7, 5.1, 6.8], "r²SCAN+rVV10": [1.6, 1.6, 0.4, 3.2, 5.2], "optB88-vdW": [1.35, 1.35, 3.1, 5.5, 7.1], "RPBE": [0.61, 0.61, 11.0, 12.0, 12.7], "log10_prefactor": 17.3}, {"step": "Ir* → Ir(s)", "reaction_energy_eV": {"rev-vdW-DF2": -1.83, "r²SCAN+rVV10": -1.93, "optB88-vdW": -1.73, "RPBE": -1.72}}]}, {"dose": "CH3CH2OH", "sum": "5/2 CH3CH2OH(g) → 5/2 CH3CHO(g) + 5 H*", "steps": [{"step": "CH3CH2OH(g) → CH3CH2OH*", "times": "5/2", "rev-vdW-DF2": [-0.79, 0.0, 5.1, 5.0, 5.0], "r²SCAN+rVV10": [-1.0, 0.0, 5.1, 5.0, 5.0], "optB88-vdW": [-0.83, 0.0, 5.1, 5.0, 5.0], "RPBE": [0.04, 0.04, 0.5, 0.8, 1.0]}, {"step": "CH3CH2OH* → CH3CHOH* + H*", "times": "5/2", "rev-vdW-DF2": [-0.24, 0.66, 7.6, 8.6, 9.4], "r²SCAN+rVV10": [-0.35, 0.7, 7.2, 8.3, 9.1], "optB88-vdW": [-0.18, 0.75, 6.7, 7.9, 8.7], "RPBE": [0.0, 0.69, 7.4, 8.5, 9.2], "bonds_at_the_saddle": "C–H 1.60 Å", "log10_prefactor": 14.5}, {"step": "CH3CHOH* → CH3CHO* + H*", "times": "5/2", "rev-vdW-DF2": [-0.01, 0.68, 7.4, 8.4, 9.1], "r²SCAN+rVV10": [-0.05, 0.77, 6.4, 7.5, 8.3], "optB88-vdW": [0.0, 0.71, 7.1, 8.1, 8.8], "RPBE": [0.1, 0.75, 6.7, 7.8, 8.6], "bonds_at_the_saddle": "O–H 1.43 Å", "log10_prefactor": 14.3}, {"step": "CH3CHO* → CH3CHO(g)", "times": "5/2", "rev-vdW-DF2": [0.92, 0.92, 9.1, 10.7, 11.7], "r²SCAN+rVV10": [1.19, 1.19, 6.3, 8.3, 9.7], "optB88-vdW": [0.9, 0.9, 9.3, 10.8, 11.9], "RPBE": [-0.11, 0.0, 13.0, 13.1, 13.1], "log10_prefactor": 18.8}]}]}, "competing_reactions": {"fastest_steps_of_each_reactant_and_ligand": {"Ir(C2H4)2(Cp)*": [{"step": "Ir(C2H4)2(Cp)* → Ir(cyclo[CCHCHCHCH])(C2H4)2* + H*", "values": "as above"}, {"step": "Ir(C2H4)2(Cp)* → Ir(C2H4)2Cp(g)", "rev-vdW-DF2": [1.07, 1.07, 7.5, 9.4, 10.7], "r²SCAN+rVV10": [1.4, 1.4, 4.0, 6.5, 8.2], "optB88-vdW": [1.12, 1.12, 6.9, 8.9, 10.3], "RPBE": [-0.33, 0.0, 13.0, 13.1, 13.1], "log10_prefactor": 18.8}, {"step": "Ir(C2H4)2(Cp)* → Ir(C2H4)2* + (Cp)*", "note": "Its top isn't a converged saddle, but is held where a learned potential's was.", "rev-vdW-DF2": [-2.73, 0.56, 8.2, 9.2, 9.9], "r²SCAN+rVV10": [-3.06, 0.61, 7.7, 8.8, 9.5], "optB88-vdW": [-2.58, 0.62, 7.6, 8.7, 9.5], "RPBE": [-1.78, 0.76, 6.1, 7.5, 8.4], "log10_prefactor": 14.1}], "CH3CH2OH*": [{"step": "CH3CH2OH* → CH3CH2OH(g)", "rev-vdW-DF2": [0.79, 0.79, 8.8, 10.1, 11.0], "r²SCAN+rVV10": [1.0, 1.0, 6.5, 8.3, 9.4], "optB88-vdW": [0.83, 0.83, 8.4, 9.8, 10.7], "RPBE": [-0.04, 0.0, 13.0, 13.1, 13.1], "log10_prefactor": 17.0}, {"step": "CH3CH2OH* → CH3CHOH* + H*", "values": "as above"}, {"step": "CH3CH2OH* → CH3CH2O* + H*", "rev-vdW-DF2": [0.1, 0.71, 7.0, 7.9, 8.6], "r²SCAN+rVV10": [0.02, 0.77, 6.2, 7.3, 8.1], "optB88-vdW": [0.11, 0.75, 6.5, 7.6, 8.3], "RPBE": [0.3, 0.74, 6.6, 7.6, 8.4], "bonds_at_the_saddle": "O–H 1.45 Å", "log10_prefactor": 14.1}], "C2H4*": [{"step": "C2H4* → CH2CH* + H*", "rev-vdW-DF2": [-0.17, 0.28, 10.9, 11.2, 11.4], "r²SCAN+rVV10": [-0.25, 0.2, 11.7, 11.8, 12.0], "optB88-vdW": [-0.08, 0.4, 9.6, 10.1, 10.5], "RPBE": [-0.06, 0.39, 9.7, 10.2, 10.6], "bonds_at_the_saddle": "C–H 1.48 Å", "log10_prefactor": 13.6}, {"step": "C2H4* → C2H4(g)", "values": "as above"}, {"step": "C2H4* → 2 CH2*", "rev-vdW-DF2": [0.34, 1.45, -1.7, 0.9, 2.8], "r²SCAN+rVV10": [0.27, 1.45, -1.7, 0.9, 2.8], "optB88-vdW": [0.41, 1.52, -2.4, 0.4, 2.3], "RPBE": [0.42, 1.54, -2.6, 0.2, 2.1], "bonds_at_the_saddle": "C–C 2.07 Å", "log10_prefactor": 13.7}], "(Cp)*": [{"step": "(Cp)* → cyclo[CCHCHCHCH]* + H*", "rev-vdW-DF2": [0.6, 1.15, 2.8, 4.7, 6.0], "r²SCAN+rVV10": [0.56, 1.15, 2.8, 4.7, 6.0], "optB88-vdW": [0.66, 1.21, 2.1, 4.1, 5.6], "RPBE": [0.68, 1.21, 2.2, 4.2, 5.6], "bonds_at_the_saddle": "C–H 1.57 Å", "log10_prefactor": 14.8}, {"step": "(Cp)* → CHCHCHCHCH*", "rev-vdW-DF2": [0.11, 1.13, 1.6, 3.7, 5.1], "r²SCAN+rVV10": [0.09, 1.17, 1.3, 3.4, 4.8], "optB88-vdW": [0.15, 1.19, 1.0, 3.2, 4.7], "RPBE": [0.19, 1.21, 0.9, 3.0, 4.5], "bonds_at_the_saddle": "C–C 2.02 Å", "log10_prefactor": 13.6}]}, "the_precursor_alone": {"about": "One dose and purge of the precursor on the clean face at 400 °C, in rev-vdW-DF2's simulation.", "gases_given_off_less_taken_up_per_nm2": {"H2(g)": 7.0, "Ir(C2H4)2Cp(g)": -1.9, "C2H4(g)": 0.46}, "left_on_each_nm2": {"CCHCHC*": 2.9, "CCHCHCHC*": 0.77, "C*": 0.15}, "one_of_its_routes": "Ir(C2H4)2Cp(g) → Ir(s) + CCHCHCHC* + 2 C2H4(g) + H2(g)", "steps": [{"step": "Ir(C2H4)2Cp(g) → Ir(C2H4)2(Cp)*", "values": "as above"}, {"step": "Ir(C2H4)2(Cp)* → Ir(cyclo[CCHCHCHCH])(C2H4)2* + H*", "values": "as above"}, {"step": "Ir(cyclo[CCHCHCHCH])(C2H4)2* → Ir(C2H4)2* + cyclo[CCHCHCHCH]*", "values": "as above"}, {"step": "Ir(C2H4)2* → Ir(C2H4)* + C2H4*", "values": "as above"}, {"step": "cyclo[CCHCHCHCH]* → CHCHCHCHC*", "values": "as above"}, {"step": "CHCHCHCHC* → CCHCHCHC* + H*", "values": "as above"}, {"step": "Ir(C2H4)* → Ir* + C2H4*", "values": "as above"}, {"step": "C2H4* → C2H4(g)", "times": "2", "values": "as above"}, {"step": "2 H* → H2*", "rev-vdW-DF2": [0.96, 1.01, 4.0, 6.0, 7.3], "r²SCAN+rVV10": [1.18, 1.19, 2.2, 4.4, 6.0], "optB88-vdW": [0.88, 0.95, 4.7, 6.5, 7.8], "RPBE": [0.77, 0.93, 4.9, 6.7, 7.9], "bonds_at_the_saddle": "H–H 0.76 Å", "log10_prefactor": 14.9}, {"step": "H2* → H2(g)", "rev-vdW-DF2": [0.05, 0.05, 11.1, 11.0, 11.0], "r²SCAN+rVV10": [0.06, 0.06, 11.0, 10.9, 10.9], "optB88-vdW": [0.06, 0.06, 11.0, 10.9, 10.9], "RPBE": [-0.02, 0.0, 11.8, 11.6, 11.5], "log10_prefactor": 11.4}, {"step": "Ir* → Ir(s)", "values": "as above"}]}, "by_thermodynamics": {"about": "Each reactant's most favourable overall reaction by itself or with the film, whatever its rate, among the calculated solids and this network's gases, by rev-vdW-DF2's free energy at 300 °C.", "Ir(C2H4)2Cp": {"reaction": "Ir(C2H4)2Cp(g) → Ir(s) + 23/4 C(s) + 13/4 CH4(g)", "electronic energy, and free energy at 200, 300 and 400 °C with each gas at 1 bar, in eV": {"rev-vdW-DF2": [-5.13, -6.44, -6.68, -6.92], "r²SCAN+rVV10": [-5.27, -6.58, -6.82, -7.06], "optB88-vdW": [-5.21, -6.52, -6.77, -7.0], "RPBE": [-4.32, -5.63, -5.88, -6.11]}, "agreement": "The functionals agree on the sign at 300 °C, where they differ by up to 0.94 eV, or 14% of its mean size."}, "CH3CH2OH": {"reaction": "CH3CH2OH(g) → 1/2 CO2(g) + 3/2 CH4(g)", "electronic energy, and free energy at 200, 300 and 400 °C with each gas at 1 bar, in eV": {"rev-vdW-DF2": [-0.68, -1.36, -1.48, -1.6], "r²SCAN+rVV10": [-0.68, -1.36, -1.48, -1.6], "optB88-vdW": [-0.71, -1.4, -1.52, -1.63], "RPBE": [-0.92, -1.61, -1.72, -1.84]}, "agreement": "The functionals agree on the sign at 300 °C, where they differ by up to 0.24 eV, or 15% of its mean size."}}, "decomposition_in_the_gas": {"method": "Single points in Gaussian bases in our DFT code, on PBE0-D3(BJ) structures, for the single steps that a search with the learned potential OrbMol-v2 found likeliest. Saddles have transition-state theory's rates, and bonds that break without one a ceiling, from rejoining at every collision. The rates are for 10 Pa of the vapour in 100 Pa of N2, and are forward ones alone, so less is lost where the products rejoin. Surfaces, chains and routes of several steps aren't counted, and can be far faster. Against 5 measured rates of silanes' and aluminium alkyls' eliminations at high pressure, the rates were off by a mean factor of 18.1 in ωB97M-V, 19.8 in PBE0-D3(BJ) and 86.0 in r²SCAN-D4. As free-energy barriers, in ωB97M-V, 8 differences between them of over 0.2 eV (0.68 on average) were 29% off, and 100% had the right sign. So ωB97M-V missed our pass mark (tenfold, with differences under 50% off and 85% right in sign). No transition metal's rate was checked, nor the slowing at low pressure. These rates aren't in the simulation.", "Ir(C2H4)2Cp": {"fastest_at_400_°C": "Ir(C2H4)2Cp → Ir(C2H4)Cp + C2H4", "log10 of a ceiling on the calculated channels' forward rate per second at 200, 300 and 400 °C": {"ωB97M-V": [-3.6, 0.2, 2.9], "PBE0-D3(BJ)": [-4.6, -0.6, 2.2], "r²SCAN-D4": [-4.5, -0.5, 2.4], "ωB97M(2)": [-5.3, -1.1, 1.8], "CCSD(T)": [-4.0, -0.1, 2.7]}}, "CH3CH2OH": {"fastest_at_400_°C": "CH3CH2OH → C2H4 + H2O", "log10 of the calculated channels' forward rate per second at 200, 300 and 400 °C": {"ωB97M-V": [-16.4, -11.2, -7.5], "PBE0-D3(BJ)": [-16.1, -10.9, -7.2], "r²SCAN-D4": [-14.7, -9.7, -6.2], "ωB97M(2)": [-16.9, -11.6, -7.8], "CCSD(T)": [-17.1, -11.8, -7.9]}}}}, "simulated_growth": {"about": "Simulated every 25 °C. Growth is the metal's atoms a nm² in the last cycle, and counts from 0.15. It's unlimited, as in chemical vapour deposition, if it's over 30 or if a dose of the precursor by itself still deposits over a quarter as much after 200 to 1,900 s of it, on the shared steps, which lack any traps or routes that this cycle's add. That deposit may then still be changing, by tenfold or more. What one reactant deposits otherwise is named at about that share, and etching is a net loss of the metal. Such rates assume an endless supply of gas. Self-limited growth needn't be saturated, since the cycle may clear the residues that stop a reactant by itself. A window is where growth is self-limited, the metal's share of the deposit is within 9 at.% of the film's, the precursor doesn't go on depositing with its residues, and no foreign solid is named. One is named only if it's favoured at the end of every dose (in unlimited growth, of the precursor's), among the elements and the incomplete set of compounds, nearly all binary, that were calculated. The face also has to hold over one atom a nm² of each of its foreign elements, even if only in whole ligands, so a solid may be favoured within a window too. Of several, the one that gains most for each of its atoms is named, though another may be more stable. All four functionals put every checked deposition from a halide, a carbonyl or RuO4 too far uphill, by about half of its enthalpy's mean size, so a lack of growth, or etching, may be false even where they agree.", "doubt": "The precursor's carbon has no sink in the model's main runs, so any that stays shuts the face, and limits the growth by assumption. A lack of deposition by the precursor alone, or a window's upper end, is therefore no sign that it's stable. In the other limit, if its carbon can also become graphite with no barrier, which may be too easy, the precursor alone first goes on depositing at 400 °C in rev-vdW-DF2. Only bare C atoms and chains become graphite, so any other fragments can jam the face, and delay that by over 100 K.", "rev-vdW-DF2": {"outcomes": {"50 to 650 °C": "no growth of Ir, with solid C favoured"}, "°C": [100, 150, 200, 250, 300, 350, 400], "Ir in a cycle": [0, 0, 0, 0, 0, 0, 0], "Ir from the precursor alone, with no sink for its carbon": [0, 0.0092, 0.013, 0, 0, 0, 0], "Ir from the precursor alone, if its residues can form solids, and its carbon graphite, with no barrier": [0, 0.0069, 0.0083, 0, 0, 0, 3.0], "C left in broken ligands by its first dose": [9.1, 8.0, 11, 13, 15, 16, 16], "at_400_°C_where_the_cycles_give_no_growth": {"left_on_each_nm2": {"CCHCHC*": 4.4}, "most_limiting_step": "None was confirmed. Making Ir(cyclo[CCHCHCHCH])(C2H4)2* → Ir(C2H4)2* + cyclo[CCHCHCHCH]* ten times faster both ways raises the growth a few cycles later from 4.4e-07 to 3.8e-06, the most of 33 tried that pile up no residue, but that gain fades. Over the last 20 of 200 more cycles the mean growth is 9.7e-06 with that haste, and 8.1e-06 without. No other step was followed so long."}}, "r²SCAN+rVV10": {"outcomes": {"50 to 650 °C": "no growth of Ir, with solid C favoured"}, "°C": [100, 150, 200, 250, 300, 350, 400], "Ir in a cycle": [0, 0.01, 0, 0, 0, 0, 0], "Ir from the precursor alone, with no sink for its carbon": [0, 0, 0.0091, 0, 0, 0, 0], "Ir from the precursor alone, if its residues can form solids, and its carbon graphite, with no barrier": [0, 0.0053, 0.0053, 0, 0, 0, 0.017], "C left in broken ligands by its first dose": [9.2, 9.1, 9.8, 14, 16, 16, 16], "at_400_°C_where_the_cycles_give_no_growth": {"left_on_each_nm2": {"CCHCHC*": 4.2, "CCHCHCHC*": 0.19}}}, "optB88-vdW": {"outcomes": {"50 to 650 °C": "no growth of Ir, with solid C favoured"}, "°C": [100, 150, 200, 250, 300, 350, 400], "Ir in a cycle": [0, 0.0079, 0, 0, 0, 0, 0], "Ir from the precursor alone, with no sink for its carbon": [0, 0.0074, 0.0082, 0, 0, 0, 0], "Ir from the precursor alone, if its residues can form solids, and its carbon graphite, with no barrier": [0, 0.014, 0.0059, 0, 0, 0, 2.9], "still_changing_in_the_last_cycle": "225 °C", "C left in broken ligands by its first dose": [8.9, 5.6, 7.0, 14, 15, 15, 16], "at_400_°C_where_the_cycles_give_no_growth": {"left_on_each_nm2": {"CCHCHC*": 4.4}, "most_limiting_step": "None was found within a few cycles, but making CHCHC* → CHC* + CH* ten times faster both ways helps later. Over the last 20 of 200 more cycles the mean growth is 7.2e-05 with that haste, and 3.5e-05 without. No other step was followed so long."}}, "RPBE": {"outcomes": {"50 to 325 °C": "no growth of Ir", "350 to 650 °C": "no growth of Ir, with solid C favoured"}, "°C": [100, 150, 200, 250, 300, 350, 400], "Ir in a cycle": [0, 0, 0, 0, 0, 0, 0], "Ir from the precursor alone, with no sink for its carbon": [0, 0, 0, 0, 0, 0, 0], "Ir from the precursor alone, if its residues can form solids, and its carbon graphite, with no barrier": [0, 0, 0, 0, 0, 0, 0], "C left in broken ligands by its first dose": [0, 0, 0, 0, 0, 0, 0], "at_400_°C_where_the_cycles_give_no_growth": {"left_on_each_nm2": {"C*": 1.4}, "most_limiting_step": "The face is still slowly filling with C, of which the doses remove less than they bring."}}, "rev-vdW-DF2, if every adsorbate crowds every other": {"50 to 650 °C": "no growth of Ir, with solid C favoured"}}, "one_simulated_cycle": {"about": "Cycle 100 of rev-vdW-DF2's simulation at 400 °C, on each nm². Only the largest amounts are given.", "doses": [{"dose": "Ir(C2H4)2Cp", "gases_given_off_less_taken_up": {}, "left_after_its_purge": {"CCHCHC*": 4.4}}, {"dose": "CH3CH2OH", "gases_given_off_less_taken_up": {}, "left_after_its_purge": {"CCHCHC*": 4.4}}]}, "simulated_window_up_to_400_°C": {"rev-vdW-DF2": "none", "r²SCAN+rVV10": "none", "optB88-vdW": "none", "RPBE": "none", "agreement": "No functional has one.", "rev-vdW-DF2, if every adsorbate crowds every other": "none"}}